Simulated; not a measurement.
{"formula": "RhIrBr6", "space_group": "C2", "property": "Bader charges", "method": {"name": "r²SCAN+rVV10, with Bader's analysis of the density", "program": "our DFT code", "known_error": "In our tests on over 100 crystals, our DFT code's and VASP's mean charges of an element differed by 0.01 e in the median, and by about 0.3 e at most, in perchlorates, where our DFT code's match a calculation with all the electrons."}, "notes": ["A Bader charge is not an oxidation state: in a salt it's usually smaller, and in an alloy it also counts how the atoms share the space.", "Our own script averages the atoms' charges, and gives any maximum of the density on a bond between two like atoms of a non-metal or metalloid to those atoms.", "The values leave out spin–orbit coupling.", "The remaining notes are on the crystal's structure and ground state.", "In our tests on compounds of Rh, Ir, Pd, Pt or Au with oxygen or a halogen, the gap in r²SCAN+rVV10 was typically 30 to 50% narrower than HSE06's, which may itself be too wide."], "values": {"mean_charges_e": {"Rh": 0.7, "Ir": 0.69, "Br": -0.23}, "mean_basin_volumes_Å3": {"Rh": 14.5, "Ir": 16.2, "Br": 29.5}}, "structure": {"cell": {"a": 6.321, "b": 10.953, "c": 6.327, "beta": 108.29}, "sites": [["Rh", "2a", 0, 0, 0], ["Ir", "2a", 0, 0.3332, 0], ["Br", "4c", 0.2235, 0.1667, 0.2342], ["Br", "4c", 0.2471, 0.492, 0.2321], ["Br", "4c", 0.2473, 0.8412, 0.2321]], "relaxed_in": "r²SCAN+rVV10", "starting_structure": "a calculated one from the Open Quantum Materials Database"}, "ground_state": {"method": "r²SCAN+rVV10", "program": "our DFT code", "energy_above_hull_meV_per_atom": 0, "magnetic_order": "none"}, "run_times": {"this_property": ["Our DFT code, r²SCAN+rVV10 single point with Bader charges (8 atoms, 192 k-points): 60 s on 4 vCPUs (Intel Xeon)."]}}